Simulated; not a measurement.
{"formula": "Sb8Se3S9", "space_group": "P-1", "property": "point defect", "of": {"defect": "Sn on Sb's site", "site": ["Sb", "2i", 0.1396, 0.8228, 0.5312]}, "method": {"name": "r²SCAN+rVV10 supercell at one k-point, searched from several starting structures in PBEsol, corrected for its size, and set against HSE06's band edges", "program": "VASP 6.6.1, with our DFT code for the band edges and the permittivity, and pydefect 0.10.1 for the correction", "known_error": "Twenty donors' levels were 0.15 eV from measured ones on average, but the seven deeper than 0.1 eV were 0.4 off and the worst 1.4; formation energies were 0.5 eV off for Schottky and Frenkel pairs, nearly all in halides, and a like calculation of neutral oxygen vacancies was 0.8 eV off."}, "notes": ["Only the nearest neighbours are listed, so longer bonds may be left out.", "The remaining notes are on the crystal's structure and ground state.", "The gap in r²SCAN+rVV10 is typically 20 to 30% too narrow, by our tests."], "caution": "Some of these results are doubtful; see the notes after them.", "structure": {"cell": {"a": 7.746, "b": 11.295, "c": 12.222, "alpha": 90.31, "beta": 108.35, "gamma": 90}, "sites": [["Sb", "2i", 0.0511, 0.4671, 0.3536], ["Sb", "2i", 0.113, 0.3342, 0.9701], ["Sb", "2i", 0.1396, 0.8228, 0.5312], ["Sb", "2i", 0.2049, 0.96, 0.1508], ["Sb", "2i", 0.3083, 0.0334, 0.8532], ["Sb", "2i", 0.3606, 0.168, 0.473], ["Sb", "2i", 0.3928, 0.6721, 0.0293], ["Sb", "2i", 0.4448, 0.5336, 0.6462], ["Se", "2i", 0.0186, 0.1958, 0.7832], ["Se", "2i", 0.0961, 0.8691, 0.944], ["Se", "2i", 0.2711, 0.3048, 0.2863], ["S", "2i", 0.0633, 0.0613, 0.3783], ["S", "2i", 0.1461, 0.3757, 0.5458], ["S", "2i", 0.187, 0.5591, 0.1204], ["S", "2i", 0.2284, 0.6893, 0.7044], ["S", "2i", 0.3143, 0.4431, 0.8739], ["S", "2i", 0.3492, 0.6203, 0.4515], ["S", "2i", 0.3983, 0.1231, 0.0468], ["S", "2i", 0.4345, 0.9414, 0.6212], ["S", "2i", 0.4776, 0.8063, 0.2051]], "relaxed_in": "r²SCAN+rVV10", "starting_structure": "an ordered model of a disordered alloy, made by putting other elements into a structure from the Materials Project or the Crystallography Open Database and relaxing it with the learned potential PET-OMat"}, "values": {"host_band_gap_eV": 1.68, "stable_charges": [1, -1], "transition_levels": [{"charges": "+1/-1", "above_valence_band_eV": 0.57, "below_conduction_band_eV": 1.11}], "formation_energy_with_fermi_level_at_valence_band_top_eV": {"+1": -0.01, "0": 0.66, "-1": 1.13}, "formation_energy_with_fermi_level_in_mid_gap_eV": 0.29, "growth_for_these_energies": {"favours_the_defect": "most", "chemical_potentials_from_elements_at_0_K_eV": {"Sn": -0.52, "Sb": -0.01}, "in_equilibrium_with": ["solid Sb₂Se₃ from the Materials Project", "solid Sn₂S₃ from the Materials Project"]}, "capture_of_a_carrier": {"charge_before": 0, "captures": "electron", "zero_phonon_line_eV": 1.21, "relaxation_energy_eV": 0.41, "mean_phonon_energy_meV": 27, "huang_rhys_factor": 15.2, "classical_barrier_to_nonradiative_capture_eV": 0.39, "emission_peak_if_radiative_eV": 0.8, "emission_width_at_300_K_eV": 0.36}}, "ground_state": {"method": "r²SCAN+rVV10", "program": "our DFT code", "energy_above_hull_meV_per_atom": 4, "magnetic_order": "none"}, "notes_on_the_results": {"notes": ["Charges from +1 to −1 were calculated, in a supercell of 80 atoms whose images lie 12.2 Å apart. There, at one mean-value k-point, away from Γ, VASP relaxed nine defect structures with PBEsol, and then, with r²SCAN+rVV10, the best at each charge that the defect held. A relaxation stops, often at its first step in the second functional, once it is predicted to gain under 4 meV more in the first or 8 meV in the second, and that gain is counted. One that runs out of steps may have up to 50 meV left. The size correction (after Kumagai and Oba) uses a static permittivity of 12 to 106 by axis. Of three sites it is on the one that is lowest at a charge of −1, by 0.03 and 0.12 eV in PBEsol. Its other charges were started only there, and on another site its levels may differ. Of the eight sites that Sb has, only three were calculated.", "Aligned by the mean electrostatic potential, HSE06's valence-band top lies 0.23 eV below r²SCAN+rVV10's, and its conduction-band bottom 0.16 eV above r²SCAN+rVV10's, whose gap is 1.29 eV with the supercell's settings. These values leave out spin–orbit coupling, which narrows the ground state's gap by 0.04 eV. Unless it is said below, a deep level stays put while those edges move, so its depth changes by that edge's shift.", "The level (+1/−1) takes more than one electron at once (negative U), and there the charge 0 lies 0.10 eV higher.", "At a charge of −1, it has 6 S at 2.68 to 3.18 Å, where Sb had 6 S at 2.52 to 3.23 Å. At a charge of +1, it has 5 S at 2.41 to 2.64 Å, where Sb had 3 S at 2.52 to 2.57 Å, and lies 0.5 Å off the site.", "These energies put the crystal 4 meV per atom above its competing phases of other formulas, which is within the functional's error, so it is taken as level with them, which narrows the chemical potentials' range or fixes them.", "At a charge of 0 the defect can capture an electron from the conduction-band bottom, which frees 1.21 eV. The atoms then move, by 3.4 amu^½ Å in mass-weighted distance, and give 0.41 eV to phonons, so the emission peaks at 0.80 eV. Of that relaxation, 0.12 eV is the correction for the cell's size, mostly for the ions' polarisation beyond it. The motion and its forces are only those within the cell. By the forces that set off that motion, the phonons' mean energy is 27 meV, and so the Huang–Rhys factor is 15. That makes the band 0.25 eV wide at half its height in the cold, and 0.36 eV at 300 K. The two states' parabolas cross 0.39 eV up, which is the classical barrier to capture without light. Any error in HSE06's gap passes into these energies. This capture is at the level (0/−1), 0.47 eV above the valence-band top and 1.21 eV below the conduction-band bottom. That isn't among the levels above, since the state at a charge of 0 misses being stable by 0.10 eV where it comes nearest. In that state, with one unpaired electron and 33% of the atoms' spin on one Sn, it has 5 S at 2.54 to 2.99 Å, where Sb had 5 S at 2.52 to 3.13 Å. Stiff modes rule the phonons' mean energy, so the Huang–Rhys factor is a lower bound. In our tests in GaN, this method's emission peaks were 0.15 to 0.9 eV too low.", "With the Fermi level less than 0.01 eV above the valence-band top, or less than 0.56 eV below the conduction-band bottom, its energy is below zero, so it would form until it had pushed the Fermi level back."]}, "run_times": {"this_property": ["Our DFT code, r²SCAN single point, 2 runs (40 atoms): 12 s (12 k-points) and 31 s (45 k-points) on 16 vCPUs (AMD EPYC).", "Our DFT code, r²SCAN single point with band energies, 6 runs (40 atoms): from 18 s (12 k-points, bands at 15 k-points) to 62 s (12 k-points, bands at 69 k-points) on 16 vCPUs (AMD EPYC), summing to 3.8 min.", "Our DFT code, HSE06 single point with band energies (40 atoms, 6 k-points, bands at 5 k-points): 7.8 min on 32 vCPUs (AMD EPYC).", "Our DFT code, r²SCAN DFPT Γ-point phonons, permittivity and Born charges with their ground state (40 atoms, 24 k-points, further k-points of its own for the field's response): 13 min on 16 vCPUs (AMD EPYC).", "Our DFT code, r²SCAN DFPT Γ-point phonons with their ground state (40 atoms, 90 k-points): 33 min on 16 vCPUs (AMD EPYC).", "pydefect, finite-size charge corrections, 17 runs: 3 to 6 s each on 4 vCPUs (AMD EPYC), summing to 65 s.", "Its runs, timed or not, include those on the perfect crystal, and any on an element, but not those behind its hull of competing phases."]}}